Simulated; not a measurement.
{"formula": "Hg7InS6Cl5", "space_group": "P-1", "property": "relaxed structure and ground state", "method": {"name": "PBE", "program": "VASP 6.6.1", "in_general": "The crystal is relaxed with density functional theory in VASP, a plane-wave PAW code, using PBE, a GGA functional, with spin. DFT starts from a learned potential's guess (PET-MAD or PET-OMat) where that lies near the starting structure, and from the starting structure too where the guess goes far. A few collinear magnetic orders are tried wherever a moment survives, and the relaxation keeps the starting symmetry unless such an order lowers it. All this is at 0 K, for perfectly ordered crystals, without zero-point energy, spin–orbit coupling, a Hubbard U or long-range dispersion forces. VASP gives the energies, forces and stresses, and our own optimiser moves the atoms and the cell, with the stress corrected for the finite cutoff."}, "structure": {"cell": {"a": 7.686, "b": 11.1, "c": 14.226, "alpha": 110.76, "beta": 107.31, "gamma": 90.69}, "sites": [["Hg", "1a", 0, 0, 0], ["Hg", "1h", 0.5, 0.5, 0.5], ["Hg", "2i", 0.032, 0.3976, 0.665], ["Hg", "2i", 0.2354, 0.3893, 0.9443], ["Hg", "2i", 0.2556, 0.1059, 0.5723], ["Hg", "2i", 0.3197, 0.7213, 0.9445], ["Hg", "2i", 0.3858, 0.9665, 0.2252], ["Hg", "2i", 0.3725, 0.4541, 0.2264], ["In", "2i", 0.1051, 0.8536, 0.6774], ["S", "2i", 0.0618, 0.5146, 0.8527], ["S", "2i", 0.1356, 0.2757, 0.5181], ["S", "2i", 0.1414, 0.843, 0.0653], ["S", "2i", 0.3542, 0.609, 0.3879], ["S", "2i", 0.3632, 0.2798, 0.064], ["S", "2i", 0.3753, 0.9246, 0.6101], ["Cl", "2i", 0.0354, 0.938, 0.3267], ["Cl", "2i", 0.1447, 0.2053, 0.2555], ["Cl", "2i", 0.2366, 0.639, 0.6579], ["Cl", "2i", 0.3161, 0.9563, 0.8671], ["Cl", "2i", 0.506, 0.3337, 0.841]], "relaxed_in": "PBE", "starting_structure": "a measured one from the Crystallography Open Database", "before_relaxation": {"space_group": "P-1", "cell": {"a": 7.374, "b": 10.452, "c": 13.752, "alpha": 109.41, "beta": 105.26, "gamma": 93.75}, "sites": [["Hg", "1a", 0, 0, 0], ["Hg", "1h", 0.5, 0.5, 0.5], ["Hg", "2i", 0.0148, 0.3855, 0.6596], ["Hg", "2i", 0.2109, 0.3607, 0.9411], ["Hg", "2i", 0.2867, 0.1203, 0.5649], ["Hg", "2i", 0.3077, 0.7033, 0.9374], ["Hg", "2i", 0.3717, 0.9579, 0.2282], ["Hg", "2i", 0.3756, 0.4559, 0.2281], ["In", "2i", 0.1152, 0.8596, 0.675], ["S", "2i", 0.0421, 0.4943, 0.851], ["S", "2i", 0.1317, 0.2855, 0.5098], ["S", "2i", 0.1322, 0.8337, 0.0635], ["S", "2i", 0.3645, 0.6214, 0.3912], ["S", "2i", 0.3704, 0.2683, 0.071], ["S", "2i", 0.3945, 0.9292, 0.6024], ["Cl", "2i", 0.0248, 0.9227, 0.3256], ["Cl", "2i", 0.1414, 0.2077, 0.2518], ["Cl", "2i", 0.2512, 0.6418, 0.6649], ["Cl", "2i", 0.3202, 0.9719, 0.8652], ["Cl", "2i", 0.4873, 0.3219, 0.8307]]}}, "values": {"volume_Å3_per_atom": 28.27, "density_g_per_cm3": 5.84, "formation_energy_eV_per_atom": -0.468, "band_gap_eV": 1.52, "least_direct_gap_eV": 1.52, "magnetic_order": "none"}, "measured": ["Measured at an unlisted temperature: a = 7.374 Å, b = 10.452 Å, c = 13.752 Å, α = 109.41°, β = 105.26° and γ = 93.75° (Liu et al., Inorganic Chemistry, 2012; COD 4328966). The relaxed volume is 13.0% larger. In the measured cell, the relaxed fractional coordinates put the farthest atom 0.32 Å from its measured place."], "notes_on_the_results": {"notes": ["Relaxed Hg₇InS₆Cl₅: space group P-1, 38 atoms in the primitive cell, 28.27 Å³ per atom, 5.84 g/cm³", "Neighbours: Hg1 and Hg2 have 2 S at 2.37 to 2.38 Å (180° apart). Hg3 has 3 S (1 at 2.42, 1 at 2.46 and 1 at 2.83 Å, the nearest two 156° apart) and 1 Cl at 3.14 Å [HgS₃Cl, with angles of 84 to 156°]. Hg4 has 2 S at 2.39 and 2.42 Å (166° apart) and 1 Cl at 2.84 Å [HgS₂Cl, flat, with angles of 95, 99 and 166°]. Hg5 has 2 S at 2.38 and 2.39 Å (175° apart) and 2 Cl at 3.11 and 3.21 Å [HgS₂Cl₂, with angles of 81 to 175°; 1 more Cl at 3.66 Å]. Hg6 has 3 S (1 at 2.48, 1 at 2.54 and 1 at 2.67 Å) and 2 Cl at 3.17 and 3.22 Å [1 more Cl at 3.70 Å]. Hg7 has 2 S at 2.39 and 2.40 Å (175° apart) and 3 Cl (1 at 3.20, 1 at 3.23 and 1 at 3.32 Å) [1 more Cl at 3.47 Å]. Hg8 has 3 S (1 at 2.38, 1 at 2.41 and 1 at 3.26 Å, the nearest two 173° apart) and 1 Cl at 3.07 Å [HgS₃Cl, with angles of 81 to 173°; 1 more Cl at 3.34 Å]. In has 4 Cl at 2.53 to 2.58 Å and 2 S at 2.69 and 2.74 Å [InCl₄S₂ octahedron, angles 85 to 96°]. S1 has 4 Hg (3 at 2.39 to 2.67 and 1 at 3.26 Å). S2 and S6 have 2 Hg at 2.38 to 2.42 Å (101° apart) and 1 In at 2.69 to 2.74 Å. S3 and S5 have 3 Hg at 2.38 to 2.54 Å. S4 has 3 Hg (1 at 2.37, 1 at 2.38 and 1 at 2.83 Å, the nearest two 97° apart). Cl1 and Cl4 have 1 In at 2.53 to 2.58 Å and 2 Hg at 3.11 to 3.21 Å. Cl2 and Cl3 have 1 In at 2.55 to 2.56 Å and 1 Hg at 3.14 to 3.23 Å (In–Cl–Hg 106 to 123°). Cl5 has 4 Hg at 2.84 to 3.32 Å. The shortest Hg–Hg distance is 3.56 Å and Hg–In 3.92 Å.", "Formation energy: −0.468 eV per atom, from simple cubic Hg (space group Pm-3m, not its usual form), tetragonal In (space group I4/mmm), orthorhombic S₈ (space group Fddd) and Cl₂ molecules.", "Magnetism: no moments survive from a start with parallel spins.", "Band gap (PBE): 1.52 eV, direct, at Γ."]}, "run_times": {"this_calculation": ["The learned potential PET-MAD, first guess at the structure, which DFT may not use (38 atoms): 15 s on 4 vCPUs (AMD EPYC).", "VASP, PBE single point (38 atoms, 8 k-points, spin-polarised, light settings): 8.5 min on 32 vCPUs (AMD EPYC).", "The learned potential PET-OMat, finite-difference Hessian to precondition DFT's relaxation, 2 runs (38 atoms): 15 to 19 s each on 4 vCPUs.", "VASP, PBE relaxation, 2 runs (38 atoms): 27 min (24 k-points, 3 steps) and 41 min (8 k-points, 8 steps) on 32 vCPUs (AMD EPYC).", "VASP, PBE single point with band energies (38 atoms, 12 k-points, bands at 83 k-points): 80 min on 32 vCPUs (AMD EPYC).", "Together these used 84 vCPU-hours."]}}